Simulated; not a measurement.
{"formula": "Ce4ThO9", "space_group": "I-4", "property": "Bader charges", "method": {"name": "r²SCAN+U (U = 1 eV on Ce), with Bader's analysis of the density", "program": "our DFT code", "known_error": "In our tests on over 100 crystals, our DFT code's and VASP's mean charges of an element differed by 0.01 e in the median, and by about 0.3 e at most, in perchlorates, where our DFT code's match a calculation with all the electrons."}, "notes": ["A Bader charge is not an oxidation state: in a salt it's usually smaller, and in an alloy it also counts how the atoms share the space.", "Our own script averages the atoms' charges, and gives any maximum of the density on a bond between two like atoms of a non-metal or metalloid to those atoms.", "Electrons between the atoms, as in an electride, count as an atom's unless the density has a maximum there.", "The values leave out spin–orbit coupling.", "The remaining notes are on the crystal's structure and ground state.", "r²SCAN+U can choose the wrong magnetic order, or give one to a crystal that really has none."], "caution": "The crystal's structure or ground state is in some doubt; see the notes after the results.", "values": {"mean_charges_e": {"Ce": 2.29, "Th": 2.76, "O": -1.33}, "mean_basin_volumes_Å3": {"Ce": 17.0, "Th": 17.4, "O": 14.2}}, "structure": {"cell": {"a": 8.731, "c": 5.597}, "sites": [["Ce", "8g", 0.1101, 0.2886, 0.475], ["Th", "2a", 0, 0, 0], ["O", "2c", 0, 0.5, 0.25], ["O", "8g", 0.0904, 0.8097, 0.2549], ["O", "8g", 0.0947, 0.7724, 0.7531]], "relaxed_in": "r²SCAN+U (U = 1 eV on Ce)", "starting_structure": "a calculated one from the Alexandria database"}, "ground_state": {"method": "r²SCAN+U", "program": "our DFT code", "energy_above_hull_meV_per_atom": 26, "magnetic_order": "ferromagnetic", "kind_of_order_is_decided_in_this_method": false}, "notes_on_the_results": {"notes": ["The remaining notes are on the crystal's structure and ground state.", "One compound that might be among its lowest competing phases, Ce₁₆O₂₇ (from the Materials Project, space group P1, with 86 atoms in its primitive cell), went uncalculated, so the energy above the hull may be too low.", "The magnetic order is undecided, since the lowest states are too close to rank with confidence.", "The ground state's Fermi level lies about 0.1 eV above a gap of about 2.2 eV, with 2 electrons between them for every 14 atoms, and less than 0.1 eV below a gap of about 0.9 eV, with 2 holes between them for every 14 atoms.", "The crystal comes out as a metal with its U, which suits insulators: a U favours moments, and an order of charges or orbitals that would open a gap can be missed."]}, "run_times": {"this_property": ["Our DFT code, r²SCAN+U single point with Bader charges (14 atoms, 384 k-points, spin-polarised): 74 s on 16 vCPUs (Intel Xeon)."]}}